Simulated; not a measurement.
{"formula": "Co5RuAl6", "space_group": "Cmmm", "property": "magnetocrystalline anisotropy and orbital moments", "method": {"name": "r²SCAN with spin–orbit coupling, in the projected form, by second variation, summed by tetrahedra", "program": "dft", "known_error": "On 20 ferromagnetic metals in our tests, given their measured structures and orders, it had the measured easy direction for 16 and the anisotropy constant within a factor of two for 10, but another order can reverse its sign. r²SCAN has no unique form for spins that can tilt. On 60 random magnets with small cells, in the DFT code but with smearing, older PAW data and coarser k-meshes, the spin–orbit part in its multicollinear form, which we trust less, differed from the projected form's by a median of 21%, and had the other sign for 6. In the projected form, second variation came within 10% of self-consistent runs for 56 of the 58 of those that had both."}, "notes": ["The anisotropy is for 0 K, and includes the dipolar energy. We haven't tested the orbital moments against measurements."], "caution": "The crystal's structure or ground state is in some doubt; see the notes after the results.", "structure": {"cell": {"a": 4.027, "b": 12.085, "c": 5.762}, "sites": [["Co", "2a", 0, 0, 0], ["Co", "4i", 0, 0.3324, 0], ["Co", "4j", 0, 0.331, 0.5], ["Ru", "2d", 0, 0, 0.5], ["Al", "4l", 0, 0.5, 0.2453], ["Al", "8n", 0, 0.1685, 0.249]], "relaxed_in": "r²SCAN", "starting_structure": "a calculated one from the Alexandria database"}, "values": {"anisotropy_constant_MJ_per_m3": 0.1, "anisotropy_energy_meV_per_magnetic_atom": 0.022, "easy_axis": "c", "hard_axis": "a", "direction_is_clear_of_the_k_point_error": true, "orbital_moments_μB": {"spins along c": {"Co2": 0.02, "Co3": 0.017}, "spins along b": {"Co2": 0.022, "Co3": 0.019}}}, "ground_state": {"method": "r²SCAN", "program": "dft", "energy_above_hull_meV_per_atom": 0, "magnetic_order": "antiferromagnetic", "kind_of_order_is_decided_in_this_method": false}, "notes_on_the_results": {"notes": ["In the calculated order, spins are opposed in all of the Co3–Co3 pairs at 2.81 Å and in all of the Co2–Co2 pairs at 2.83 Å. An element's sites are numbered as they come in the structure. The real crystal's pattern can be another.", "Spin–orbit coupling is added to the collinear state by second variation. In r²SCAN the spin moments within atomic spheres are Co2 ±0.56, Co3 ±0.52 μB.", "The easiest direction is c. Spins along b cost 0.0222 meV per magnetic atom more, and along a, the hardest, 0.0346. The barrier between the first two is K = 0.102 MJ/m³, to within about 0.031 from the k-points and how they are summed.", "In meV per magnetic atom, the energy along b less that along c is made of +0.0212 from spin–orbit coupling in second variation with smearing, −0.0009 from removing the smearing and +0.0019 from the dipolar fields between the atoms (without a sample's shape). Half the change in each element's spin–orbit energy is Co +0.0228, Ru −0.0024, Al +0.0001. That splits what two elements cause together equally between them, and would add up to the first part if second order were exact.", "Orbital moments are means over a site's atoms, projected on orthogonalised (Löwdin) atomic orbitals, in second variation, and positive where parallel to the atom's spin.", "The dipolar part is summed over the spin density of the run without spin–orbit coupling. It leaves out each atom's field on itself, taking an atom to be all the points that lie nearest to it. With touching spheres as the atoms, it would be +0.0015 meV per magnetic atom, in place of +0.0019.", "In its projected form, r²SCAN sees the spin density only along the direction that is being tested, so a tilt of the spins away from that direction has no exchange field.", "The finest k-mesh has 2,592 points. The directions' energies are summed on it by tetrahedra, which have no smearing but converge more slowly with the k-mesh. The density, the spin and orbital moments and the elements' shares have a Gaussian smearing of 0.1 eV. The PAW data and the cutoff, of 561 eV, are the defaults of the DFT code.", "The remaining notes are on the crystal's structure and ground state.", "The magnetic order is undecided, since the lowest states are too close to rank with confidence. DFT often gives a metal weak moments that the real one lacks, so this one's may not be real."]}, "run_times": {"this_property": ["r²SCAN single point (12 atoms, 324 k-points, spin-polarised): 78 s on 4 vCPUs (Intel Xeon).", "NumPy and SciPy, dipolar sum over the spin density: 11 s on 4 vCPUs (Intel Xeon).", "r²SCAN single point with force-theorem magnetic anisotropy, continued from the converged state (12 atoms, 324 k-points, 2,592-point k-mesh for the non-self-consistent bands, spin-polarised): 11 min on 4 vCPUs (Intel Xeon).", "Together these used 52 vCPU-minutes."]}}